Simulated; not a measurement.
{"step": "SiBr2I* → SiBr2* + I*", "face": "ZrSi₂(021)", "about": "Part of a network of reactions for the thermal atomic layer deposition of ZrSi2 on itself. The slab was cut from the crystal at rev-vdW-DF2's lattice (a = 3.698, b = 14.789, c = 3.674 Å), and is 8.9 Å thick, with its lowest 56% of atoms held and Si outermost. In rev-vdW-DF2 it had the lowest surface energy, by only 2.8%, of 36 endings of 9 low-index faces that aren't polar, each in its smallest cell, at chemical potentials midway between those of the film's equilibria with its two neighbouring solids. In rev-vdW-DF2's tests of this slab with Cl, CO and an adatom, a finer k-mesh than the energies' moved an energy of adsorption by up to 0.02 eV (1.3%), a wider cell (where the site was the same) by 0.03 eV (2.3%), and more held layers by 0.10 eV (7.1%), where the percentages are of those energies' mean size. By rev-vdW-DF2's static energies this ending would take up more Si even at the film's Si-poor limit, so a lone fragment here binds to a face that would probably be partly covered.", "method": "Plane-wave PAW DFT in our DFT code. rev-vdW-DF2 made the structures and vibrations, from starts that learned potentials proposed, and r²SCAN+rVV10, optB88-vdW and RPBE are single points on those structures. optB88-vdW is close kin to rev-vdW-DF2, so their agreement shows little, and RPBE has no dispersion, so it binds large fragments too weakly. A star marks what is adsorbed. Each fragment is alone in its cell on a clean face, where a film that grows is crowded and rough. Energies are electronic, with no zero-point energy unless they say so. The slab is Zr18Si36, with its lowest 30 atoms held, in a cell of 0.92 nm² by 25 Å, with a dipole correction. Its k-mesh is 2×2 shifted for structures and 3×3 for energies, which are extrapolated from a Gaussian smearing of 0.2 eV. Each energy had a search for lower electronic states. rev-vdW-DF2's also tested for a magnet, and the other methods have spin only where it found one. Wavenumbers are with the slab held still, so by the reduced mass the stretch of a bond to one of its atoms is too low, by up to about half where that atom is much the lighter. Reactants and products are each at their lowest found, and apart, from runs that aren't among those timed here. Atoms count as bonded within 1.22 times the sum of their covalent radii plus 0.1 Å, and hollows of different stacking aren't told apart.", "search": "The learned potential PET-MAD began 18 scans and 40 guesses with the bonds half made, and refined the lowest, which it also tried at 24 other places. Another learned potential climbed from 32 copies of the lowest tops. DFT tried 2 of the lowest paths, and a lower one may exist. Moves between sites and conformers are taken to be faster than the step. One calculator jumped between all these structures, which is the likely cause of any warning on its trajectory's energy.", "known_errors": ["Against 15 barriers of small molecules on Ru, Rh, Ir and NiAl, derived from measurements (three are those of functionals that match molecular beams, one of them RPBE), the mean absolute error was 0.41 eV (46% of the mean size) in rev-vdW-DF2, 0.50 (55%) in r²SCAN+rVV10, 0.35 (39%) in optB88-vdW and 0.16 (18%) in RPBE. On average rev-vdW-DF2 put the 7 from the gas 0.56 eV (77%) too low, the 5 splittings on the surface 0.29 eV (31%) too low and the 3 recombinations 0.28 eV (22%) too high. In rev-vdW-DF2, 29 differences between them of over 0.2 eV (0.87 on average) were 58% off, and 86% had the right sign. So rev-vdW-DF2 missed our pass mark (0.2 eV and 25%, with differences under 50% off and 85% right in sign). RPBE met it. Trends between faces are barely tested. No measured case had a halogen, a precursor or a large ligand, or was on Mo or a silicide.", "A random 162 steps were searched again on PET-MAD alone, about three times as hard and from another seed. In rev-vdW-DF2 its top was over 0.1 eV lower (about 14% of a typical barrier) in 24, and that much higher in 11. Only 10 of the lower ones were converged saddles that lead to the products, and those were at most 0.5 eV lower.", "As a test of the program alone, VASP made r²SCAN+rVV10 single points on the same structures for 1099 steps of smaller fragments without spin. Its barriers differed from our DFT code's by a mean 0.004 eV (0.6% of their mean size), and by at most 0.03."], "outcome": "The top is a saddle that was converged on DFT's forces, with a negative curvature along its mode. DFT relaxations from its two sides gave the structures before and after it. Those could stop at 0.05 eV/Å, so either may be a shelf and no true minimum.", "top_above_the_reactants_eV": {"rev-vdW-DF2": 0.01, "r²SCAN+rVV10": 0.05, "optB88-vdW": 0.0, "RPBE": 0.02, "range": "0.05 eV, of values near zero (0.05 eV without RPBE)"}, "reaction_energy_eV": {"rev-vdW-DF2": -0.89, "r²SCAN+rVV10": -1.04, "optB88-vdW": -0.89, "RPBE": -1.04, "range": "0.15 eV, 16% of their mean size (0.15 eV without RPBE)", "signs": "agree"}, "rates": {"about": "By transition-state theory, at kT/h over the highest in free energy of the top and the two sides, with no tunnelling, diffusion or count of equivalent paths. Where two fragments meet, a constant is per site, and is to be multiplied by both coverages. The adsorbate's atoms vibrate harmonically on a rigid slab, with imaginary modes and those under 50 cm⁻¹ raised to that, which understates the entropy of what is loosely bound.", "°C": [200, 300, 400], "forward": {"rev-vdW-DF2_zero_point_change_to_the_top_eV": -0.01, "rev-vdW-DF2_prefactor_over_the_top_at_300_°C_per_s": "1.6e+12", "log10_rate_constant_per_s": {"rev-vdW-DF2": [12.1, 12.1, 12.1], "r²SCAN+rVV10": [11.7, 11.8, 11.9], "optB88-vdW": [12.2, 12.2, 12.2], "RPBE": [12.0, 12.1, 12.1], "range": [0.5, 0.4, 0.3], "range_without_RPBE": [0.5, 0.4, 0.3]}}, "backward": {"rev-vdW-DF2_zero_point_change_to_the_top_eV": -0.01, "rev-vdW-DF2_prefactor_over_the_top_at_300_°C_per_s": "2.5e+12", "log10_rate_constant_per_s": {"rev-vdW-DF2": [2.8, 4.5, 5.7], "r²SCAN+rVV10": [0.9, 2.9, 4.3], "optB88-vdW": [3.0, 4.7, 5.8], "RPBE": [1.2, 3.2, 4.6], "range": [2.1, 1.8, 1.5], "range_without_RPBE": [2.1, 1.8, 1.5]}}}, "in_rev-vdW-DF2": {"apart": {"SiBr2I*": "Si to 1 Si; Br to 1 Zr; I to 1 Si and 1 Zr", "SiBr2*": "Si to 2 Si and 1 Zr", "I*": "I to 1 Si and 1 Zr"}, "along_the_path": {"before": {"eV_against_the_top_on_the_structures_mesh": 0.0, "parting_Si2–I4_Å": 2.84, "bonded": "Si to 1 Si; Br to 1 Zr; I to 1 Si and 1 Zr"}, "top": {"eV_against_the_top_on_the_structures_mesh": 0.0, "parting_Si2–I4_Å": 3.04, "bonded": "Si to 1 Si; Br to 1 Zr; I to 1 Si and 1 Zr"}, "after": {"eV_against_the_top_on_the_structures_mesh": -0.39, "parting_Si2–I4_Å": 3.62, "bonded": "Br to 1 Zr (×2); Si to 1 Si; I to 1 Si and 1 Zr"}}, "at_the_top": {"bonds_to_the_slab_Å": {"Si2–Si(s)": [2.3], "Br3–Zr(s)": [3.07], "I4–Si(s)": [2.68], "I4–Zr(s)": [3.04]}, "own_bonds_Å": {"Br1–Si2": 2.26, "Si2–Br3": 2.33, "Si2–I4": 3.04}, "bader_charge_e": -0.64, "bader_charges_e": {"Br1": -0.61, "Si2": 0.94, "Br3": -0.62, "I4": -0.35}, "work_function_eV": {"clean": 4.95, "with_it": 4.64}, "d_band_centre_of_the_bonded_atoms_when_clean_eV": 1.31, "largest_move_of_a_slab_atom_Å": 0.36, "wavenumbers_cm-1": "10i 31 38 54 61 68 76 99 117 203 327 416", "structure_Å": "Br1 0.00 0.00 3.30; Si2 -0.88 1.05 1.51; Br3 -3.10 1.50 2.05; I4 -0.08 3.98 1.59; Si(s) -1.04 0.14 -0.60; Zr(s) -3.37 1.72 -1.00; Zr(s) -1.29 4.78 -1.09; Si(s) 1.08 3.22 -0.70"}}, "run_times": ["a search for a fragment's poses with the learned potential PET-MAD (58 atoms): 394 s on 16 vCPUs (Intel Xeon).", "a search for a step's saddles with the learned potential PET-MAD (58 atoms): 594 s on 16 vCPUs (Intel Xeon).", "rev-vdW-DF2 search for a saddle and its ends in our DFT code, with the learned potential PET-MAD choosing the steps (58 atoms): 444 s on 16 vCPUs (Intel Xeon).", "rev-vdW-DF2 relaxation of a slab in our DFT code (54 atoms): 18 s on 16 vCPUs (AMD EPYC).", "rev-vdW-DF2 single point on a slab in our DFT code, with a search for lower electronic states, 3 runs (54 to 58 atoms): 11 to 97 s each on 16 vCPUs (AMD EPYC).", "r²SCAN+rVV10 single point on a slab in our DFT code, with a search for lower electronic states, 2 runs (54 to 58 atoms): 77 to 105 s each on 16 vCPUs (AMD EPYC, Intel Xeon).", "optB88-vdW single point on a slab in our DFT code, with a search for lower electronic states, 2 runs (54 to 58 atoms): 50 s each on 16 vCPUs (Intel Xeon).", "RPBE single point on a slab in our DFT code, with a search for lower electronic states, 2 runs (54 to 58 atoms): 16 to 22 s each on 16 vCPUs (AMD EPYC).", "searches for saddles and their ends with a learned potential, and not DFT (58 atoms): 12 s on one shared H100.", "rev-vdW-DF2 force constants of an adsorbate by finite differences in our DFT code (58 atoms): 271 s on 16 vCPUs (AMD EPYC)."]}